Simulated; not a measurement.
{"step": "Al(N(CH3)2)Cl* → Al(N(CH3)2)* + Cl*", "face": "η₂-CuAl(001)", "about": "Part of a network of reactions for the thermal atomic layer deposition of CuAl on itself. The slab was cut from the crystal at rev-vdW-DF2's lattice (a = 12.064, b = 4.085, c = 6.914 Å), and is 11.3 Å thick, with its lowest 70% of atoms held and Al and Cu outermost. That cell is monoclinic, with β = 124.9°. In rev-vdW-DF2 it had the lowest surface energy of 43 endings of 6 low-index faces that aren't polar, each in its smallest cell, at chemical potentials midway between those of the film's equilibria with its two neighbouring solids. In rev-vdW-DF2's tests of this slab with Cl, CO and an adatom, a finer k-mesh than the energies' moved an energy of adsorption by up to 0.02 eV (1.6%), a wider cell (where the site was the same) by 0.01 eV (1.1%), and more held layers by 0.05 eV (3.6%), where the percentages are of those energies' mean size. The film is taken to be this form of the crystal, though it may grow in another, or be amorphous.", "method": "Plane-wave PAW DFT in our DFT code. rev-vdW-DF2 made the structures and vibrations, from starts that learned potentials proposed, and r²SCAN+rVV10, optB88-vdW and RPBE are single points on those structures. optB88-vdW is close kin to rev-vdW-DF2, so their agreement shows little, and RPBE has no dispersion, so it binds large fragments too weakly. A star marks what is adsorbed. Each fragment is alone in its cell on a clean face, where a film that grows is crowded and rough. Energies are electronic, with no zero-point energy unless they say so. The slab is Al60Cu55, with its lowest 80 atoms held, in a cell of 1.23 nm² by 27.5 Å, with a dipole correction. Its k-mesh is 2×2 shifted for structures and 3×3 shifted for energies, which are extrapolated from a Gaussian smearing of 0.2 eV. Each energy had a search for lower electronic states. rev-vdW-DF2's also tested for a magnet, and the other methods have spin only where it found one. Wavenumbers are with the slab held still, so by the reduced mass the stretch of a bond to one of its atoms is too low, by up to about half where that atom is much the lighter. Reactants and products are each at their lowest found, and apart, from runs that aren't among those timed here. Atoms count as bonded within 1.22 times the sum of their covalent radii plus 0.1 Å, and hollows of different stacking aren't told apart.", "search": "The learned potential PET-MAD began 18 scans and 40 guesses with the bonds half made, and refined the lowest, which it also tried at 24 other places. Another learned potential climbed from 32 copies of the lowest tops. DFT tried 3 of the lowest paths, and a lower one may exist. Moves between sites and conformers are taken to be faster than the step. One calculator jumped between all these structures, which is the likely cause of any warning on its trajectory's energy.", "known_errors": ["Against 15 barriers of small molecules on Ru, Rh, Ir and NiAl, derived from measurements (three are those of functionals that match molecular beams, one of them RPBE), the mean absolute error was 0.41 eV (46% of the mean size) in rev-vdW-DF2, 0.50 (55%) in r²SCAN+rVV10, 0.35 (39%) in optB88-vdW and 0.16 (18%) in RPBE. On average rev-vdW-DF2 put the 7 from the gas 0.56 eV (77%) too low, the 5 splittings on the surface 0.29 eV (31%) too low and the 3 recombinations 0.28 eV (22%) too high. In rev-vdW-DF2, 29 differences between them of over 0.2 eV (0.87 on average) were 58% off, and 86% had the right sign. So rev-vdW-DF2 missed our pass mark (0.2 eV and 25%, with differences under 50% off and 85% right in sign). RPBE met it. Trends between faces are barely tested. No measured case had a halogen, a precursor or a large ligand, or was on Mo or a silicide.", "In all 26 whole reactions that were checked against tabulated enthalpies (of metal halides, carbonyls and RuO₄), all four methods put the way from the gaseous precursor to the film too far uphill, by a mean 1.6 to 1.9 eV a molecule (47% to 57% of the mean size). Their spread doesn't show this error, and how it's shared among the steps is unknown.", "A random 162 steps were searched again on PET-MAD alone, about three times as hard and from another seed. In rev-vdW-DF2 its top was over 0.1 eV lower (about 14% of a typical barrier) in 24, and that much higher in 11. Only 10 of the lower ones were converged saddles that lead to the products, and those were at most 0.5 eV lower.", "As a test of the program alone, VASP made r²SCAN+rVV10 single points on the same structures for 1099 steps of smaller fragments without spin. Its barriers differed from our DFT code's by a mean 0.004 eV (0.6% of their mean size), and by at most 0.03."], "outcome": "The top is a saddle that was converged on DFT's forces, with a negative curvature along its mode. DFT relaxations from its two sides gave the structures before and after it. Those could stop at 0.05 eV/Å, so either may be a shelf and no true minimum.", "top_above_the_reactants_eV": {"rev-vdW-DF2": 0.65, "r²SCAN+rVV10": 0.81, "optB88-vdW": 0.66, "RPBE": 0.76, "range": "0.16 eV, 22% of their mean size (0.16 eV without RPBE)"}, "reaction_energy_eV": {"rev-vdW-DF2": 0.22, "r²SCAN+rVV10": 0.26, "optB88-vdW": 0.22, "RPBE": 0.27, "range": "0.05 eV, 21% of their mean size (0.04 eV without RPBE)", "signs": "agree"}, "rates": {"about": "By transition-state theory, at kT/h over the highest in free energy of the top and the two sides, with no tunnelling, diffusion or count of equivalent paths. Where two fragments meet, a constant is per site, and is to be multiplied by both coverages. The adsorbate's atoms vibrate harmonically on a rigid slab, with imaginary modes and those under 50 cm⁻¹ raised to that, which understates the entropy of what is loosely bound.", "°C": [200, 300, 400], "forward": {"rev-vdW-DF2_zero_point_change_to_the_top_eV": -0.02, "rev-vdW-DF2_prefactor_over_the_top_at_300_°C_per_s": "1.8e+12", "log10_rate_constant_per_s": {"rev-vdW-DF2": [5.6, 6.8, 7.6], "r²SCAN+rVV10": [3.9, 5.4, 6.4], "optB88-vdW": [5.4, 6.6, 7.5], "RPBE": [4.4, 5.8, 6.8], "range": [1.7, 1.4, 1.2], "range_without_RPBE": [1.7, 1.4, 1.2]}}, "backward": {"rev-vdW-DF2_zero_point_change_to_the_top_eV": -0.01, "rev-vdW-DF2_prefactor_over_the_top_at_300_°C_per_s": "1.4e+12", "log10_rate_constant_per_s": {"rev-vdW-DF2": [7.7, 8.5, 9.0], "r²SCAN+rVV10": [6.5, 7.5, 8.2], "optB88-vdW": [7.5, 8.3, 8.9], "RPBE": [7.1, 8.0, 8.6], "range": [1.2, 1.0, 0.8], "range_without_RPBE": [1.2, 1.0, 0.8]}}}, "in_rev-vdW-DF2": {"apart": {"Al(N(CH3)2)Cl*": "Al to 3 Al and 1 Cu; N to 1 Al", "Al(N(CH3)2)*": "Al to 3 Al and 2 Cu; N to 1 Al", "Cl*": "Cl to 1 Al"}, "along_the_path": {"before": {"eV_against_the_top_on_the_structures_mesh": -0.55, "parting_Al1–Cl11_Å": 2.25, "bonded": "Al to 3 Al and 2 Cu; N to 1 Al; Cl to 1 Al"}, "top": {"eV_against_the_top_on_the_structures_mesh": 0.0, "parting_Al1–Cl11_Å": 3.11, "bonded": "Al to 3 Al and 2 Cu; N to 1 Al; Cl to 1 Al"}, "after": {"eV_against_the_top_on_the_structures_mesh": -0.36, "parting_Al1–Cl11_Å": 4.38, "bonded": "Al to 3 Al and 2 Cu; N to 1 Al; Cl to 1 Al"}}, "at_the_top": {"bonds_to_the_slab_Å": {"Al1–Al(s)": [2.55, 2.68, 2.76], "Al1–Cu(s)": [2.68, 2.68], "N6–Al(s)": [2.03], "Cl11–Al(s)": [2.32]}, "own_bonds_Å": {"Al1–N6": 1.96, "C2–N6": 1.48, "N6–C7": 1.48}, "bader_charge_e": -1.1, "bader_charges_e": {"Al1": 0.65, "C2": 0.29, "N6": -1.52, "C7": 0.29, "Cl11": -0.84}, "work_function_eV": {"clean": 4.09, "with_it": 3.91}, "d_band_centre_of_the_bonded_atoms_when_clean_eV": -3.68, "largest_move_of_a_slab_atom_Å": 0.44, "wavenumbers_cm-1": "72i 81 96 110 145 190 197 220 222 231 252 287 324 421 506 891 1016 1076 1096 1131 1204 1379 1406 1423 1433 1441 1449 2896 2903 2955 2961 2988 2998", "structure_Å": "Al1 0.00 0.00 1.45; C2 -0.72 2.40 2.99; H3 0.24 2.77 2.59; H4 -1.42 3.24 3.08; H5 -0.54 1.98 3.99; N6 -1.27 1.35 2.09; C7 -2.51 0.83 2.70; H8 -2.89 -0.02 2.12; H9 -3.29 1.62 2.74; H10 -2.32 0.48 3.73; Cl11 2.53 -1.69 2.12; Cu(s) 0.16 0.11 -1.22; Al(s) 2.41 -0.41 0.19; Al(s) -1.34 1.92 0.15; Cu(s) 1.28 1.90 0.06; Al(s) -1.04 -1.99 0.25"}}, "run_times": ["a search for a fragment's poses with the learned potential PET-MAD (126 atoms): 1,188 s on 16 vCPUs (Intel Xeon).", "a search for a step's saddles with the learned potential PET-MAD (126 atoms): 1,770 s on 16 vCPUs (Intel Xeon).", "rev-vdW-DF2 search for a saddle and its ends in our DFT code, with the learned potential PET-MAD choosing the steps (126 atoms): 1,159 s on 16 vCPUs (Intel Xeon).", "rev-vdW-DF2 relaxation of a slab in our DFT code (115 atoms): 109 s on 16 vCPUs (Intel Xeon).", "rev-vdW-DF2 single point on a slab in our DFT code, with a search for lower electronic states, 3 runs (115 to 126 atoms): 61 to 1,113 s each on 16 vCPUs (Intel Xeon).", "r²SCAN+rVV10 single point on a slab in our DFT code, with a search for lower electronic states, 2 runs (115 to 126 atoms): 171 to 390 s each on 16 vCPUs (AMD EPYC, Intel Xeon).", "optB88-vdW single point on a slab in our DFT code, with a search for lower electronic states, 2 runs (115 to 126 atoms): 66 to 266 s each on 16 vCPUs (AMD EPYC, Intel Xeon).", "RPBE single point on a slab in our DFT code, with a search for lower electronic states, 2 runs (115 to 126 atoms): 43 to 106 s each on 16 vCPUs (AMD EPYC).", "searches for saddles and their ends with a learned potential, and not DFT (126 atoms): 31 s on one shared H100.", "rev-vdW-DF2 force constants of an adsorbate by finite differences in our DFT code, 2 runs (126 atoms): 1,184 to 2,597 s each on 16 vCPUs (Intel Xeon)."]}